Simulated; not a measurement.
{"formula": "DyPaSe4", "space_group": "C2/m", "property": "band gap", "method": {"name": "HSE06, without phonons or spin–orbit coupling, but for the values that name the coupling", "program": "our DFT code", "known_error": "In our three tests on gaps that end in an empty f level, HSE06 without spin–orbit coupling lay 0 to 1.1 eV above the measured optical gap."}, "notes": ["Real 4f levels can lie within the gap, and absorb light below it.", "Coordinates of k are in the reciprocal axes of the conventional cell.", "The remaining notes are on the crystal's structure and ground state.", "Few compounds of Pa have been made, so a missing competing phase is likelier than usual.", "Dy is calculated as trivalent, with its 4f electrons held in the core, so their moment and levels are left out. Its PAW file is pslibrary's, regenerated with an added f projector that was set by agreement with VASP.", "The ground state's values with spin–orbit coupling are our DFT code's without it, plus the changes that VASP finds in r²SCAN, since our DFT code can't add it with our PAW files that hold 4f electrons in the core."], "caution": "The crystal's structure or ground state is in some doubt; see the notes after the results.", "values": {"band_gap_eV": 1.88, "gap_type": "indirect", "valence_top_at": "zone-boundary point k = (1, 0, −0.5)", "conduction_bottom_at": "zone-boundary point k = (0.5, 0.5, 0)", "least_direct_gap_eV": 1.97, "least_direct_gap_at": "zone-boundary point k = (1, 0, −0.5)", "band_gap_with_spin_orbit_eV": 1.65, "least_direct_gap_with_spin_orbit_eV": 1.79}, "structure": {"cell": {"a": 14.233, "b": 4.152, "c": 7.051, "beta": 120.19}, "sites": [["Dy", "2a", 0, 0, 0], ["Pa", "2d", 0, 0.5, 0.5], ["Se", "4i", 0.1243, 0, 0.7826], ["Se", "4i", 0.378, 0, 0.6998]], "relaxed_in": "r²SCAN+rVV10", "starting_structure": "a calculated one from the Alexandria database"}, "ground_state": {"method": "r²SCAN+rVV10", "program": "our DFT code", "energy_above_hull_meV_per_atom": 24, "band_gap_eV": 1.16, "band_gap_with_spin_orbit_eV": 0.93, "magnetic_order_without_4f_moments": "none"}, "notes_on_the_results": {"notes": ["The gap with spin–orbit coupling is HSE06's, less the 0.23 eV that the coupling takes from the gap in VASP's r²SCAN on this structure. That is only an estimate, and may be too wide, since VASP's band edges weren't searched for. The least direct gap with it is estimated in the same way. The coupling can't be added in our DFT code, since our PAW files with 4f electrons in the core are only scalar-relativistic.", "The remaining notes are on the crystal's structure and ground state.", "The ground state's band edges weren't searched for again with spin–orbit coupling, so its gap with that may be too wide."]}, "run_times": {"this_property": ["Our DFT code, HSE06 single point with band energies (6 atoms, 108 k-points, bands at 5 k-points): 6.5 min on 16 vCPUs (Intel Xeon)."]}}